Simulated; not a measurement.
{"formula": "MnTiS4", "space_group": "C2/m", "property": "refractive index and optical absorption", "method": {"name": "r²SCAN+rVV10 by independent particles, moved to HSE06's gap, without excitons, local fields, phonons or spin–orbit coupling", "program": "dft", "known_error": "We have no test on magnets, and in our tests on 54 other crystals with direct gaps over 1.2 eV, it missed the refractive index measured below the gap by 3% on average."}, "notes": ["HSE06 can hold up moments and open a false gap in a compound that is really a metal, as many with one d electron or a mixed valence are.", "The onsets share the error of HSE06's gap. In our tests on 44 magnetic insulators of 3d metals, HSE06 missed the measured gap, mostly an edge of absorption, by 0.7 eV on average, and was usually too wide.", "The remaining notes are on the crystal's structure and ground state.", "r²SCAN+rVV10 can choose the wrong magnetic order, or give one to a crystal that really has none."], "caution": "Some of these results are doubtful; see the notes after them.", "structure": {"cell": {"a": 12.813, "b": 3.376, "c": 5.802, "beta": 116.34}, "sites": [["Mn", "2a", 0, 0, 0], ["Ti", "2d", 0, 0.5, 0.5], ["S", "4i", 0.1212, 0, 0.4449], ["S", "4i", 0.3814, 0, 0.0397]], "relaxed_in": "r²SCAN+rVV10", "starting_structure": "a calculated one from the Open Quantum Materials Database"}, "values": {"refractive_index_at_long_wavelengths": 3.84, "electronic_permittivity": 14.7, "refractive_index_at_589_nm": 3.7, "refractive_index_at_589_nm_by_polarisation": {"along b": 3.69, "at 31° from c": 3.57, "at 57° from a": 3.95}, "birefringence_at_long_wavelengths": 1.139, "birefringence_at_589_nm": 0.382, "abbe_number": null, "onset_of_direct_absorption_at_1_per_μm_eV": 1.03, "onset_above_band_gap_eV": 0.72, "onset_of_direct_absorption_at_10_per_μm_eV": 1.23, "direct_absorption_at_589_nm_per_μm": 28, "efficiency_of_an_ideal_solar_cell_0.5_μm_thick_by_direct_absorption_percent": 3.6}, "ground_state": {"method": "r²SCAN+rVV10", "program": "dft", "energy_above_hull_meV_per_atom": 27, "magnetic_order": "antiferromagnetic"}, "notes_on_the_results": {"notes": ["Every transition is moved up by 0.55 eV, which makes the least direct gap 0.81 eV, as in HSE06. The band gap in HSE06 is 0.31 eV, and without phonons nothing is absorbed between the two.", "The transition across r²SCAN+rVV10's least direct gap is weak: its Kane energy 2|p|²/m is 0.01 eV, as a mean over polarisations. The first transition at that point whose mean Kane energy is 1 eV or more lies 0.30 eV higher.", "Some polarisation reaches 1 per μm at 0.88 eV, and at 1.13 eV all of them do, a spread of 0.25 eV. The first polarisation lies along b and the last nearly perpendicular to the bc plane, 90° apart.", "Up to 8 eV, the mean ε₂, smoothed by 0.1 eV, has peaks of 14 at 1.6 eV, 13 at 2.6 eV and 11 at 4.6 eV.", "Light of 589 nm lies above the direct gap, so the index there is the real part of a complex one, which we haven't tested and which can change fast with the wavelength. The mean index rises by 0.0100 from 656 to 486 nm, for an Abbe number of 271.0, which doesn't count, since the crystal absorbs at or near those wavelengths.", "Sunlight (AM1.5G) offers 68.8 mA/cm² above the band gap of 0.31 eV, of which a film 500 nm thick on a mirror, with no reflection at its front, absorbs 49.3 by direct transitions. With only the radiative loss of a perfect absorber with that gap, a film's efficiency would be 3.6%. With so indirect a gap a real film also absorbs with a phonon's help, as silicon does, and could be far more efficient. That is as uncertain as the absorption near the edge.", "The shift exceeds the gap that it corrects, so the strength of the absorption near the edge is uncertain. Where that absorption is strong, the index is uncertain too, even at long wavelengths. In a magnet one shift for all transitions is crude, and those within an ion's own shell, which colour many such crystals, are missing. Local fields would lower the index and the absorption most for light polarised perpendicular to its layers. In our tests on four layered semiconductors, that index less the one within the layers was 0.2 to 0.6 too high, so a large birefringence may be half the real one, and a small one many times too small or of the wrong sign.", "The remaining notes are on the crystal's structure and ground state.", "Calculated moments can open a gap as narrow as this crystal's in one that is really a metal, as r²SCAN's do in TaSe₂, though a real gap may also be wider."]}, "run_times": {"this_property": ["HSE06 single point with band energies, 3 runs (12 atoms, 36 k-points, bands at 5 k-points, spin-polarised): 33 to 51 s each on 16 vCPUs, summing to 2.0 min.", "PBEsol+U single point, 6 runs (12 atoms, 24 k-points, spin-polarised): 11 to 21 s each on 4 vCPUs (Intel Xeon), summing to 97 s.", "PBEsol+U search for the lowest filling of the orbitals (12 atoms, 24 k-points, spin-polarised, light settings): 14 s on 4 vCPUs (Intel Xeon).", "r²SCAN+rVV10 single point with independent-particle optics (12 atoms, 480 k-points, 240-point k-mesh for the optics, 116 bands, k·p interpolation between the k-points, spin-polarised): 83 s on 16 vCPUs (Intel Xeon).", "r²SCAN+rVV10 single point with independent-particle optics (12 atoms, 480 k-points, 1 k-point for the optics, 35 empty bands, spin-polarised): 41 s on 16 vCPUs (Intel Xeon).", "Together these used 72 vCPU-minutes."]}}